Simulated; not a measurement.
{"formula": "SrPd6Ga12", "space_group": "R-3m", "property": "orbital make-up of the electronic states", "method": {"name": "r²SCAN, with Löwdin's projections of the states", "program": "our DFT code", "known_error": "In our tests on 61 crystals, our DFT code and VASP agreed within 0.05 eV on a centre and 1 point on a share nine times in ten, but another choice of orbitals often changes a share by 10 to 60% of itself, and typically moves a centre by 0.1 eV, or by 0.3 for an early metal's d and 0.7 for a metal's p."}, "notes": ["Our DFT code projects the states on free atoms' orbitals, made orthogonal by Löwdin's method, and our own script averages over energy, so counts and shares are approximate.", "A shell's centre is the mean energy of the middle 80% of its filled states, over all its element's atoms, and its marks are the means around their 10% and 90% points. Its count includes its share of the bonds, so a formally empty shell has one too.", "Energies are from the Fermi level, and states are counted down to −12 eV, or −17 for Ga 4s and Ga 4p. A shell may have gaps between its marks, so its centre is a mean and needn't be a level. Weight in a distant band can pull a mark far out, and the centre too.", "Densities of states are of both spins, and are converged to about 5%, except beside narrow peaks and in dips. Those at the Fermi level are averaged over about 0.1 eV, so beside a steep edge they take in its tail.", "The rest of the states lies in shells that aren't named, such as most elements' outer s, or in no orbital, as between the atoms. Most metals' empty p shells aren't projected on, so their neighbours' counts and shares take in part of that weight.", "The empty d shell of Sr is projected on for the shares, and not for the counts.", "The d shell of Sr is wide enough to take in part of the neighbours' states, so its weight at the Fermi level can be too high."], "structure": {"cell": {"a": 11.261, "c": 8.956}, "sites": [["Sr", "3a", 0, 0, 0], ["Pd", "18h", 0.1424, 0.8576, 0.5695], ["Ga", "18g", 0.3895, 0, 0.5], ["Ga", "18h", 0.0847, 0.9153, 0.316]], "relaxed_in": "r²SCAN", "starting_structure": "a calculated one from the Alexandria database"}, "values": {"filled_shells": {"Pd 4d": {"electrons_per_atom": 9.2, "centre_eV": -3.85, "lower_mark_eV": -5.6, "upper_mark_eV": -2.4}, "Ga 4s": {"electrons_per_atom": 1.1, "centre_eV": -6.57, "lower_mark_eV": -9.7, "upper_mark_eV": -1.6}, "Ga 4p": {"electrons_per_atom": 2.1, "centre_eV": -3.73, "lower_mark_eV": -8.3, "upper_mark_eV": -0.7}}, "states_at_the_fermi_level_per_eV_per_atom": 0.21, "mean_states_per_eV_per_atom_in_ranges_from_the_fermi_level": {"−1.5 to 0 eV": 0.33, "−0.3 to 0 eV": 0.31, "0 to 0.3 eV": 0.26, "0 to 1.5 eV": 0.27}, "shares_at_the_fermi_level_percent": {"Ga 4p": 55, "Ga 4s": 19, "Pd 4d": 18, "Sr 4d": 3, "the rest": 5}, "states_at_the_fermi_level_per_eV_per_atom_of_its_element": {"Sr 4d": 0.14, "Pd 4d": 0.12, "Ga 4s": 0.063, "Ga 4p": 0.18}}, "ground_state": {"method": "r²SCAN", "program": "our DFT code", "energy_above_hull_meV_per_atom": 48, "magnetic_order": "none"}, "notes_on_the_results": {"notes": ["Within 1.5 eV of the Fermi level the density of states, per eV and atom and averaged over about 0.1 eV, is highest (0.41) at −0.25 eV. Within 1.5 eV of the Fermi level it is lowest (0.19) at −0.05 eV."]}, "run_times": {"this_property": ["Our DFT code, r²SCAN single point with density of states, 2 runs (19 atoms, 6×6×6 k-mesh, 10×10×10 k-mesh for the density of states): 69 to 80 s each on 16 vCPUs (Intel Xeon).", "Of these, the runs added for the analysis of the shells (methods run: r²SCAN) used 21 vCPU-minutes.", "Of these, the runs added for the analysis of the Fermi level (methods run: r²SCAN) used 18 vCPU-minutes.", "A calculation may also rest on runs that weren't added for it."]}}